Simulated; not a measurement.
{"step": "cyclo[C(CH)CCHCHCH]* → cyclo[CCCHCHCH]* + CH*", "face": "Al₃Sc(111)", "about": "Part of a network of reactions for the thermal atomic layer deposition of Al3Sc on itself. The slab was cut from the crystal at rev-vdW-DF2's lattice (a = 4.094 Å), and is 7.3 Å thick, with its lowest 50% of atoms held and Al and Sc outermost. In rev-vdW-DF2 it had the lowest surface energy of 9 endings of 5 low-index faces that aren't polar, each in its smallest cell, at chemical potentials midway between those of the film's equilibria with its two neighbouring solids. In rev-vdW-DF2's tests of this slab with Cl, CO and an adatom, a finer k-mesh than the energies' moved an energy of adsorption by up to 0.03 eV (2.3%), a wider cell (where the site was the same) by 0.04 eV (2.8%), and more held layers by 0.11 eV (7.6%), where the percentages are of those energies' mean size.", "method": "Plane-wave PAW DFT in our DFT code. rev-vdW-DF2 made the structures and vibrations, from starts that learned potentials proposed, and r²SCAN+rVV10, optB88-vdW and RPBE are single points on those structures. optB88-vdW is close kin to rev-vdW-DF2, so their agreement shows little, and RPBE has no dispersion, so it binds large fragments too weakly. A star marks what is adsorbed. Each fragment is alone in its cell on a clean face, where a film that grows is crowded and rough. Energies are electronic, with no zero-point energy unless they say so. The slab is Al48Sc16, with its lowest 32 atoms held, in a cell of 1.16 nm² by 25 Å, with a dipole correction. Its k-mesh is 2×2 shifted for structures and 3×3 shifted for energies, which are extrapolated from a Gaussian smearing of 0.2 eV. Each energy had a search for lower electronic states. rev-vdW-DF2's also tested for a magnet, and the other methods have spin only where it found one. Wavenumbers are with the slab held still, so by the reduced mass the stretch of a bond to one of its atoms is too low, by up to about half where that atom is much the lighter. Reactants and products are each at their lowest found, and apart, from runs that aren't among those timed here. Atoms count as bonded within 1.22 times the sum of their covalent radii plus 0.1 Å, and hollows of different stacking aren't told apart.", "search": "The learned potential PET-MAD began 18 scans and 40 guesses with the bonds half made, and refined the lowest, which it also tried at 24 other places. Another learned potential climbed from 32 copies of the lowest tops. DFT tried 2 of the lowest paths, and a lower one may exist. Moves between sites and conformers are taken to be faster than the step. One calculator jumped between all these structures, which is the likely cause of any warning on its trajectory's energy.", "known_errors": ["Against 15 barriers of small molecules on Ru, Rh, Ir and NiAl, derived from measurements (three are those of functionals that match molecular beams, one of them RPBE), the mean absolute error was 0.41 eV (46% of the mean size) in rev-vdW-DF2, 0.50 (55%) in r²SCAN+rVV10, 0.35 (39%) in optB88-vdW and 0.16 (18%) in RPBE. On average rev-vdW-DF2 put the 7 from the gas 0.56 eV (77%) too low, the 5 splittings on the surface 0.29 eV (31%) too low and the 3 recombinations 0.28 eV (22%) too high. In rev-vdW-DF2, 29 differences between them of over 0.2 eV (0.87 on average) were 58% off, and 86% had the right sign. So rev-vdW-DF2 missed our pass mark (0.2 eV and 25%, with differences under 50% off and 85% right in sign). RPBE met it. Trends between faces are barely tested. No measured case had a halogen, a precursor or a large ligand, or was on Mo or a silicide.", "A random 162 steps were searched again on PET-MAD alone, about three times as hard and from another seed. In rev-vdW-DF2 its top was over 0.1 eV lower (about 14% of a typical barrier) in 24, and that much higher in 11. Only 10 of the lower ones were converged saddles that lead to the products, and those were at most 0.5 eV lower.", "As a test of the program alone, VASP made r²SCAN+rVV10 single points on the same structures for 1099 steps of smaller fragments without spin. Its barriers differed from our DFT code's by a mean 0.004 eV (0.6% of their mean size), and by at most 0.03."], "outcome": "The top is a saddle that was converged on DFT's forces, with a negative curvature along its mode. DFT relaxations from its two sides gave the structures before and after it. Those could stop at 0.05 eV/Å, so either may be a shelf and no true minimum.", "top_above_the_reactants_eV": {"rev-vdW-DF2": 1.13, "r²SCAN+rVV10": 1.21, "optB88-vdW": 1.1, "RPBE": 1.29, "range": "0.19 eV, 16% of their mean size (0.11 eV without RPBE)"}, "reaction_energy_eV": {"rev-vdW-DF2": 0.12, "r²SCAN+rVV10": 0.04, "optB88-vdW": 0.04, "RPBE": 0.31, "range": "0.27 eV, 212% of their mean size (0.08 eV without RPBE)", "signs": "agree"}, "rates": {"about": "By transition-state theory, at kT/h over the highest in free energy of the top and the two sides, with no tunnelling, diffusion or count of equivalent paths. Where two fragments meet, a constant is per site, and is to be multiplied by both coverages. The adsorbate's atoms vibrate harmonically on a rigid slab, with imaginary modes and those under 50 cm⁻¹ raised to that, which understates the entropy of what is loosely bound.", "°C": [200, 300, 400], "forward": {"rev-vdW-DF2_zero_point_change_to_the_top_eV": -0.06, "rev-vdW-DF2_prefactor_over_the_top_at_300_°C_per_s": "2.8e+12", "log10_rate_constant_per_s": {"rev-vdW-DF2": [1.0, 3.0, 4.5], "r²SCAN+rVV10": [0.1, 2.3, 3.8], "optB88-vdW": [1.3, 3.3, 4.7], "RPBE": [-0.7, 1.6, 3.3], "range": [2.0, 1.7, 1.4], "range_without_RPBE": [1.2, 1.0, 0.9]}}, "backward": {"rev-vdW-DF2_zero_point_change_to_the_top_eV": -0.01, "rev-vdW-DF2_prefactor_over_the_top_at_300_°C_per_s": "6.2e+12", "log10_rate_constant_per_s": {"rev-vdW-DF2": [2.1, 4.0, 5.4], "r²SCAN+rVV10": [0.4, 2.6, 4.1], "optB88-vdW": [1.6, 3.6, 5.0], "RPBE": [2.5, 4.3, 5.6], "range": [2.1, 1.7, 1.5], "range_without_RPBE": [1.7, 1.4, 1.3]}}}, "in_rev-vdW-DF2": {"apart": {"cyclo[C(CH)CCHCHCH]*": "C to 2 Al and 1 Sc (×2); H to 1 Sc; C to 1 Al; C to 1 Sc", "CH*": "C to 3 Al and 1 Sc", "cyclo[CCCHCHCH]*": "C to 1 Al and 1 Sc (×2); C to 1 Sc (×3)"}, "along_the_path": {"before": {"eV_against_the_top_on_the_structures_mesh": -1.05, "parting_C1–C3_Å": 1.53, "bonded": "C to 2 Al and 1 Sc; C to 1 Al and 1 Sc (×2); C to 1 Sc (×3)"}, "top": {"eV_against_the_top_on_the_structures_mesh": 0.0, "parting_C1–C3_Å": 2.22, "bonded": "C to 2 Al and 1 Sc; C to 1 Al and 1 Sc (×2); C to 1 Sc (×3)"}, "after": {"eV_against_the_top_on_the_structures_mesh": -0.75, "parting_C1–C3_Å": 3.12, "bonded": "C to 2 Al and 1 Sc; C to 1 Al and 1 Sc (×2); C to 1 Sc (×3)"}}, "at_the_top": {"bonds_to_the_slab_Å": {"C1–Al(s)": [2.01, 2.02], "C1–Sc(s)": [2.25], "C3–Al(s)": [2.02], "C3–Sc(s)": [2.36], "C4–Al(s)": [1.95], "C4–Sc(s)": [2.35], "C5–Sc(s)": [2.5], "C7–Sc(s)": [2.62], "C9–Sc(s)": [2.57]}, "own_bonds_Å": {"C3–C4": 1.44, "C4–C5": 1.43, "C5–C7": 1.42, "C3–C9": 1.45, "C7–C9": 1.42}, "bader_charge_e": -3.26, "bader_charges_e": {"C1": -1.52, "C3": -0.67, "C4": -0.8, "C5": -0.16, "C7": -0.12, "C9": -0.17}, "work_function_eV": {"clean": 4.43, "with_it": 4.21}, "d_band_centre_of_the_bonded_atoms_when_clean_eV": 1.95, "largest_move_of_a_slab_atom_Å": 0.35, "wavenumbers_cm-1": "364i 158 166 233 273 297 365 424 454 537 586 646 758 791 798 824 850 855 1002 1035 1074 1131 1212 1280 1355 1371 3022 3086 3092 3117", "structure_Å": "C1 0.00 0.00 1.09; H2 -0.11 0.03 2.18; C3 2.14 0.51 1.42; C4 3.00 -0.63 1.49; C5 4.14 -0.24 2.26; H6 4.97 -0.88 2.54; C7 3.98 1.11 2.68; H8 4.68 1.68 3.29; C9 2.74 1.58 2.19; H10 2.29 2.54 2.43; Sc(s) -1.65 0.89 -0.16; Al(s) 1.10 1.07 -0.22; Al(s) -0.19 -1.72 0.07; Sc(s) 4.01 0.94 0.06; Al(s) 2.69 -1.92 0.05"}}, "run_times": ["a search for a fragment's poses with the learned potential PET-MAD (74 atoms): 697 s on 16 vCPUs (AMD EPYC).", "a search for a step's saddles with the learned potential PET-MAD (74 atoms): 940 s on 16 vCPUs (AMD EPYC).", "rev-vdW-DF2 search for a saddle and its ends in our DFT code, with the learned potential PET-MAD choosing the steps (74 atoms): 423 s on 16 vCPUs (AMD EPYC).", "rev-vdW-DF2 relaxation of a slab in our DFT code (64 atoms): 17 s on 16 vCPUs (AMD EPYC).", "rev-vdW-DF2 single point on a slab in our DFT code, with a search for lower electronic states, 3 runs (64 to 74 atoms): 14 to 194 s each on 16 vCPUs (AMD EPYC).", "r²SCAN+rVV10 single point on a slab in our DFT code, with a search for lower electronic states, 2 runs (64 to 74 atoms): 59 to 103 s each on 16 vCPUs (AMD EPYC).", "optB88-vdW single point on a slab in our DFT code, with a search for lower electronic states, 2 runs (64 to 74 atoms): 23 to 41 s each on 16 vCPUs (AMD EPYC).", "RPBE single point on a slab in our DFT code, with a search for lower electronic states, 2 runs (64 to 74 atoms): 12 to 29 s each on 16 vCPUs (AMD EPYC).", "searches for saddles and their ends with a learned potential, and not DFT (74 atoms): 19 s on one shared H100.", "rev-vdW-DF2 force constants of an adsorbate by finite differences in our DFT code, 2 runs (74 atoms): 298 to 630 s each on 16 vCPUs (AMD EPYC)."]}